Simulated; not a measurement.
{"film": "amorphous Al₂SiO₅", "guest": "Mo", "charge": "0", "method": "Plane-wave PAW DFT in our DFT code, at Γ, in fixed periodic cells with one added atom of the guest. Many starts were proposed by a learned potential, and r²SCAN found every structure here, with a cutoff of 330 eV, coarse grids and a held total spin. Energies are single points at those structures, with a free spin and the program's search for lower electronic states, in r²SCAN, r²SCAN+rVV10 and PBEsol at 570 eV, and in HSE06 and DD-PBE0 at 510 eV. (The cutoffs are smooth, and the program's warnings quote their upper ends, 10% higher.) Another method may prefer another site, spin or path than r²SCAN's. DD-PBE0 is PBE0 with 1/ε∞ of exact exchange, here 0.39. A full shell with a wide gap was tested for a magnetic state only in r²SCAN. There is no spin–orbit coupling, and no thermal or zero-point term. A cell's highest filled and lowest empty Kohn–Sham levels are given where they lie at the guest, shifted for its images, which can put them outside the gap.", "cells": "The film is modelled by 6 periodic cells, with no surface, which were chosen from 8 for a low energy, a wide gap and few dangling bonds. First the learned potential PET-MAD-S 1.6 quenched them from the melt at a median rate of about 70 K/ps, with springs to keep hot anions from pairing. r²SCAN, in an earlier build of our DFT code, then aged each by keeping whichever of over 100 local disturbances lowered it, and r²SCAN+rVV10 relaxed it to zero stress. This record uses 2 of them.", "check_against_measurements": "This film and charge haven't been checked. In the method's main check, which it missed, singly charged ions' barriers in SiO₂ and As₂Se₃ were about a quarter too low. Six looser comparisons were from 56% too low to 31% too high, and four disputed or doubtful measurements were missed by factors of 2 to 9.", "known_errors": "Cells' barriers scatter by a median 21% of their mean. A missed chain leaves a barrier too high, and a missed site too low. Searched twice as hard from another seed, 11 barriers under 2.8 eV moved by a mean of 7% (37% at worst). Higher ones are usually too high: 11 moved by a mean of 12% (39% at worst), mostly downwards. The RPA, at r²SCAN's structures, differed from 113 full shells' barriers by a mean of 4%, and VASP's r²SCAN from 14 barriers by 1%. In cells four times as large, 9 barriers at charge +1 moved by a mean of 1.4%, and 3 other saddles weren't found again. Real films have rarer and deeper traps, and other defects, than a few small cells do.", "film_alone": {"atoms_in_a_cell": {"Al": 28, "O": 70, "Si": 14}, "density_g_per_cm3": 2.85, "r²SCAN_permittivity_at_Γ_as_a_median_of_three_cells": {"static": 6.53, "optical": 2.55}, "gap_at_Γ_eV": {"r²SCAN": 4.64, "r²SCAN+rVV10": 4.55, "PBEsol": 3.92, "HSE06": 5.75, "DD-PBE0": 7.94}}, "definitions": "A cell's barrier is the highest top on the lowest chain of hops found that takes the guest from its lowest site to a site at least 10 Å away, and counts from the lowest site. The search, in r²SCAN, pulled the guest from the low sites in many directions, ran elastic bands between some of them, converged the saddles that mattered, and relaxed to both sides of each. The other methods were run only at the first site and r²SCAN's one or two highest tops, so they can miss their own highest. It's that atom's own barrier, with no field and no other defect. The charge is the whole cell's, and the barrier has no correction for its images. The film's strain energy is that of its atoms as they stand, with the guest taken away, over the untouched film. Its lasting change compares the last site with the first, each emptied and relaxed. Two of the film's atoms count as bonded up to 0.33 Å over their covalent radii's sum, unless both are Si, Ge, B or P and they share two or more N, O or C neighbours. A bond is listed as broken or made only if their distance also changes by over 0.5 Å, and a metal's contacts with metals, Si or Ge aren't listed.", "this_charge's_mean_energy_over_the_stablest_at_mid-gap_eV": {"r²SCAN": 1.02, "HSE06": 1.76}, "mean_barrier_eV": {"r²SCAN": 2.27, "r²SCAN+rVV10": 2.26, "PBEsol": 2.25, "HSE06": 2.19, "DD-PBE0": 2.08}, "methods_spread_percent_of_r²SCAN's": 8, "methods_agree_on_the_cells'_order": true, "rates": {"about": "log₁₀ of the rate a second of such a move, from each method's mean barrier, with an assumed prefactor of 10¹³ a second, no field, and the film and the charge unchanged. An error of 0.2 eV is 1.5 powers of ten at 400 °C.", "100 °C": {"r²SCAN": -17.7, "r²SCAN+rVV10": -17.5, "PBEsol": -17.4, "HSE06": -16.6, "DD-PBE0": -15.1, "r²SCAN's_slowest_and_fastest_cells": [-20.3, -15.1]}, "400 °C": {"r²SCAN": -4.0, "r²SCAN+rVV10": -3.9, "PBEsol": -3.8, "HSE06": -3.4, "DD-PBE0": -2.6, "r²SCAN's_slowest_and_fastest_cells": [-5.5, -2.6]}}, "by_cell": {"cell 1": {"search": "12 paths that a learned potential proposed, 696 pulls (26 of them drawing together atoms of the film that had lost a bond) and 26 bands met 283 sites and 51 converged saddles, in 22,569 force calls, of which the last 4,198 gained little or nothing.", "barrier_eV": {"r²SCAN": 2.08, "r²SCAN+rVV10": 2.11, "PBEsol": 1.94, "HSE06": 1.99, "DD-PBE0": 1.95}, "r²SCAN": {"lowest_site": {"film's_bonds_changed": {"broken": {"Al–O": 13, "Si–O": 1}, "made": {"Al–O": 11}}, "neighbours_Å": "O 2.12, O 2.19, O 2.22, O 2.23", "guest's_Bader_charge_e": 1.47, "cell's_moment_μB": 4.0, "guest's_Hirshfeld_moment_μB": 3.43, "highest_filled_level": {"over_the_film's_valence_edge_eV": 1.17, "share_on_the_guest": 0.78}, "lowest_empty_level": {"over_the_film's_valence_edge_eV": 4.16, "share_on_the_guest": 0.57}, "film's_strain_energy_eV": 7.13, "atoms_within_3.6_Å_of_the_guest_xyz": "O -1.59 0.62 1.26; O -1.18 -0.03 -1.84; O 1.01 -1.25 -1.54; O 0.89 -0.30 2.02; Si -0.03 -0.81 -2.75; Al -2.39 -1.07 1.26; O -0.02 2.88 -0.40; O -1.05 -2.01 2.17; O -2.59 -1.92 -0.20; O 2.93 1.26 -1.09; Si 0.16 -1.32 3.12; Si 1.84 0.92 2.70; O 2.93 1.10 1.57"}, "highest_top": {"distance_from_the_lowest_site_Å": 3.7, "film's_bonds_changed_since_then": {"broken": {"Al–O": 3}, "made": {"Al–O": 2}}, "neighbours_Å": "O 2.05, O 2.09, O 2.32, O 2.33, O 2.44", "guest's_Bader_charge_e": 1.43, "cell's_moment_μB": 4.0, "guest's_Hirshfeld_moment_μB": 3.33, "highest_filled_level": {"over_the_film's_valence_edge_eV": 1.64, "share_on_the_guest": 0.71}, "lowest_empty_level": {"over_the_film's_valence_edge_eV": 3.41, "share_on_the_guest": 0.6}, "film's_strain_energy_eV": 7.91, "atoms_within_3.6_Å_of_the_guest_xyz": "O 0.56 -1.11 1.62; O -1.87 -0.20 0.91; O 1.97 -0.07 -1.22; O -0.45 -0.20 -2.28; O 0.53 1.93 -1.40; Si 1.00 0.69 -2.31; Si 1.39 -2.44 1.15; Al -0.31 -0.45 3.02; O -0.86 1.25 2.71; Al -2.21 1.64 1.49; Si -2.84 -1.49 0.44; O 2.43 -2.19 -0.01; O -2.10 -2.62 -0.42; Si 2.89 -1.47 -1.37; O 0.33 -3.47 0.54"}, "hops": [{"top_eV": 0.79, "neighbours_at_the_top_Å": "O 2.18, O 2.22, O 2.37, O 2.58, O 2.58, O 2.61", "next_site_eV": 0.13, "neighbours_there_Å": "O 2.13, O 2.19, O 2.21, O 2.25", "guest_moves_Å": 0.0, "film's_largest_move_Å": 0.6, "lesser_sites_passed": 1}, {"top_eV": 2.08, "neighbours_at_the_top_Å": "O 2.05, O 2.09, O 2.32, O 2.33, O 2.44", "next_site_eV": 0.48, "neighbours_there_Å": "O 2.16, O 2.23, O 2.25, O 2.35, O 2.62, O 2.69", "guest_moves_Å": 5.5, "film's_largest_move_Å": 0.7, "lesser_sites_passed": 2}, {"top_eV": 1.22, "neighbours_at_the_top_Å": "O 2.15, O 2.18, O 2.23, O 2.38, O 2.45", "next_site_eV": 1.02, "neighbours_there_Å": "O 2.15, O 2.16, O 2.19, O 2.23, O 2.77", "guest_moves_Å": 2.2, "film's_largest_move_Å": 0.6, "lesser_sites_passed": 1}, {"top_eV": 1.76, "top_is": "the highest point of a pull or a band, as no saddle converged", "neighbours_at_the_top_Å": "O 2.08, O 2.23, O 2.31, O 2.35, O 2.46", "next_site_eV": 0.43, "neighbours_there_Å": "O 2.10, O 2.16, O 2.29, O 2.33", "guest_moves_Å": 2.1, "film's_largest_move_Å": 1.0, "lesser_sites_passed": 1}, {"top_eV": 0.69, "neighbours_at_the_top_Å": "O 2.09, O 2.11, O 2.25, O 2.62, O 2.76", "next_site_eV": 0.46, "neighbours_there_Å": "O 2.07, O 2.15, O 2.19, O 2.29", "guest_moves_Å": 0.7, "film's_largest_move_Å": 0.4}, {"top_eV": 1.38, "neighbours_at_the_top_Å": "O 2.06, O 2.10, O 2.18, O 2.49", "next_site_eV": 1.27, "neighbours_there_Å": "O 2.11, O 2.13, O 2.17, O 2.20", "guest_moves_Å": 2.0, "film's_largest_move_Å": 0.7, "lesser_sites_passed": 1}], "film's_bonds_changed_at_the_end": {"broken": {"Al–O": 5}, "made": {"Al–O": 4}}, "lasting_change_in_the_film_eV": 0.0}}, "cell 2": {"search": "10 paths that a learned potential proposed, 517 pulls (68 of them drawing together atoms of the film that had lost a bond) and 10 bands met 240 sites and 52 converged saddles, in 18,280 force calls, of which the last 3,921 gained little or nothing.", "barrier_eV": {"r²SCAN": 2.46, "r²SCAN+rVV10": 2.41, "PBEsol": 2.56, "HSE06": 2.39, "DD-PBE0": 2.21}, "r²SCAN": {"lowest_site": {"film's_bonds_changed": {"broken": {"Al–O": 3, "Si–O": 3}, "made": {"Al–O": 3}}, "neighbours_Å": "O 1.88, O 2.09, O 2.19, Si 2.40, Si 2.52", "guest's_Bader_charge_e": 1.38, "cell's_moment_μB": 2.0, "guest's_Hirshfeld_moment_μB": 1.56, "highest_filled_level": {"over_the_film's_valence_edge_eV": 1.96, "share_on_the_guest": 0.62}, "lowest_empty_level": {"over_the_film's_valence_edge_eV": 3.74, "share_on_the_guest": 0.61}, "film's_strain_energy_eV": 10.56, "atoms_within_3.6_Å_of_the_guest_xyz": "O 0.87 1.65 -0.17; O -0.15 -1.30 1.63; O -0.55 -1.73 -1.22; Si -1.59 0.90 -1.55; Si -1.77 0.90 1.55; O 1.48 -1.00 -2.52; Al -0.21 -1.17 -2.90; O -0.88 1.14 2.90; O -2.66 -0.47 1.84; O -1.05 0.48 -3.08; Al -0.42 -3.31 -0.41; Al -1.73 -2.05 2.17; O -2.00 2.48 -1.39; Al 0.77 3.39 -0.20; Al 0.66 -1.34 3.19"}, "highest_top": {"distance_from_the_lowest_site_Å": 10.2, "film's_bonds_changed_since_then": {"broken": {"Al–O": 2, "Si–O": 1}, "made": {"Al–O": 4, "Si–O": 1, "Si–Si": 1}}, "neighbours_Å": "O 2.13, O 2.13, O 2.13, O 2.18, O 2.42", "guest's_Bader_charge_e": 1.43, "cell's_moment_μB": 4.0, "guest's_Hirshfeld_moment_μB": 3.23, "highest_filled_level": {"over_the_film's_valence_edge_eV": 3.27, "share_on_the_guest": 0.65}, "lowest_empty_level": {"over_the_film's_valence_edge_eV": 4.24, "share_on_the_guest": 0.59}, "film's_strain_energy_eV": 9.25, "atoms_within_3.6_Å_of_the_guest_xyz": "O -0.67 -1.78 0.96; O 1.53 -1.41 -0.46; O -1.45 1.05 -1.16; O 1.28 -0.35 1.73; O 0.91 0.42 -2.20; Al 1.00 -2.14 1.40; O -2.20 1.37 1.20; Si 1.78 -1.05 -2.02; Al -1.43 0.39 -2.81; Si -2.60 1.82 -0.30; Al -2.38 -1.79 1.17; Si 2.38 0.72 2.27; O 2.25 2.09 1.43; O -3.29 -1.34 -0.38"}, "hops": [{"top_eV": 1.52, "neighbours_at_the_top_Å": "O 2.11, O 2.19, O 2.19, O 2.20, O 2.35", "next_site_eV": 0.65, "neighbours_there_Å": "O 2.14, O 2.16, O 2.19, O 2.20, O 2.30", "guest_moves_Å": 1.6, "film's_largest_move_Å": 1.6, "lesser_sites_passed": 3}, {"top_eV": 1.94, "neighbours_at_the_top_Å": "O 2.02, O 2.04, O 2.08, O 2.37, O 2.73", "next_site_eV": 1.13, "neighbours_there_Å": "O 2.11, O 2.17, O 2.24, O 2.25, O 2.41, Al 2.52, O 2.62, O 2.64", "guest_moves_Å": 3.3, "film's_largest_move_Å": 0.7, "lesser_sites_passed": 2}, {"top_eV": 2.15, "neighbours_at_the_top_Å": "O 2.10, O 2.23, O 2.29, O 2.32, O 2.39, O 2.43", "next_site_eV": -0.32, "neighbours_there_Å": "O 2.08, O 2.14, O 2.14, O 2.32, O 2.68", "guest_moves_Å": 1.3, "film's_largest_move_Å": 1.9, "lesser_sites_passed": 2}, {"top_eV": 2.14, "neighbours_at_the_top_Å": "O 1.97, O 2.14, O 2.21, O 2.24", "next_site_eV": 1.58, "neighbours_there_Å": "O 2.05, O 2.13, O 2.23, O 2.26, O 2.50", "guest_moves_Å": 3.6, "film's_largest_move_Å": 1.7, "lesser_sites_passed": 3}, {"top_eV": 2.06, "neighbours_at_the_top_Å": "O 2.09, O 2.11, O 2.22, Al 3.12", "next_site_eV": 1.88, "neighbours_there_Å": "O 2.12, O 2.12, O 2.13, O 2.29, O 2.38", "guest_moves_Å": 2.5, "film's_largest_move_Å": 1.0, "lesser_sites_passed": 2}, {"top_eV": 2.46, "neighbours_at_the_top_Å": "O 2.13, O 2.13, O 2.13, O 2.18, O 2.42", "next_site_eV": 2.21, "neighbours_there_Å": "O 2.10, O 2.13, O 2.15, O 2.20, O 2.22", "guest_moves_Å": 0.7, "film's_largest_move_Å": 1.0, "lesser_sites_passed": 1}], "film's_bonds_changed_at_the_end": {"broken": {"Al–O": 1, "Si–O": 1}, "made": {"Al–O": 4, "Si–O": 1, "Si–Si": 1}}, "lasting_change_in_the_film_eV": 2.73}}}, "doubts": ["Some of these results are doubtful; see the notes after them."], "notes_on_the_results": {"doubts": ["At the highest top in cell 2, the state in r²SCAN, r²SCAN+rVV10, HSE06 and DD-PBE0 has a moment of about 4 μB, but the structure was found with 2.", "In cell 2 the single points put the barrier far from the search's own, so an electronic state probably differs.", "In cell 2 the single points put a later site below the first.", "In cell 2 the guest leaves the film damaged, so a lower way probably exists, which may be a collective one."]}, "run_times": ["further relaxations at one charge, in r²SCAN at the searches' cutoff, in our DFT code, 2 runs (113 atoms): 146 to 178 s each on one H100.", "a stretch of the search for hops, in r²SCAN at the searches' cutoff, in our DFT code, 5 runs (113 atoms): 290 to 4,252 s each on one H100.", "searches for saddles and their ends with a learned potential, and not DFT, 4 runs (113 atoms): 589 to 860 s each on one shared H100.", "saddles from proposed paths, in r²SCAN at the searches' cutoff, in our DFT code, 2 runs (113 atoms): 463 to 590 s each on one H100.", "bands that could complete a lower chain, in r²SCAN at the searches' cutoff, in our DFT code (113 atoms): 85 s on one H100.", "single points in r²SCAN, with the search for lower states, in our DFT code, 8 runs (112 to 113 atoms): 98 to 585 s each on 8 vCPUs (AMD EPYC 9755).", "single points in r²SCAN, then r²SCAN+rVV10, then PBEsol, with the search for lower states, in our DFT code, 4 runs (113 atoms): 135 to 219 s each on 8 vCPUs (AMD EPYC 9755).", "single points in HSE06, then DD-PBE0, with the search for lower states, in our DFT code, 4 runs (113 atoms): 27 to 35 s each on one H100.", "relaxations of the film with the guest taken out, in r²SCAN at the searches' cutoff, in our DFT code, 2 runs (112 atoms): 323 to 324 s each on 4 vCPUs (AMD EPYC 9755)."]}